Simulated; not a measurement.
{"formula": "Mn5Ge2", "space_group": "Ibam", "property": "phonon spectrum", "method": {"name": "harmonic phonons by finite displacements in r²SCAN", "program": "The DFT code for the forces and phonopy 4.13 for the interpolation, with our own scripts for the force constants and sums", "known_error": "In our tests on crystals that r²SCAN makes magnetic metals, the highest optical frequency at Γ, without any longitudinal shift, was typically 4% from the measured one and at worst 19% (12 crystals), but it gave a stable ferromagnet (hcp Co) a large imaginary mode in two programs."}, "notes": ["The force constants are from frozen waves at 5 distinct wavevectors, on a superlattice that is at least 10 Å across.", "The electrons are smeared by 0.15 eV, which weakens any anomaly that comes from the Fermi surface.", "The sums over the modes are given whether or not the crystal survives to each temperature, and leave out anharmonicity, thermal expansion, the electrons' part and the spins' part.", "The forces are those of its calculated ferrimagnetic order at 0 K.", "The k-points can move a metal's low modes far: in our tests a denser mesh raised one by half in one metal, and made a large imaginary one real in another.", "An instability that the Fermi surface causes between the calculated wavevectors could be missed, as could a weak one to a uniform strain.", "The Debye temperature is that of a Debye spectrum with the same mean frequency, and can lie far from the usual one, which rests on the sound waves.", "Wavevectors q are in the reciprocal axes of the conventional cell. After ≡ comes the shortest equivalent one.", "The remaining notes are on the crystal's structure and ground state.", "r²SCAN can give a metal moments that are too large, or that the real one lacks, and can choose the wrong order.", "r²SCAN's large moments on Mn made several metals' volumes over 5% too large in our tests."], "caution": "Some of these results are doubtful; see the notes after them.", "structure": {"cell": {"a": 6.263, "b": 12.102, "c": 5.381}, "sites": [["Mn", "4a", 0, 0, 0.25], ["Mn", "8g", 0, 0.2314, 0.25], ["Mn", "8j", 0.1833, 0.4038, 0], ["Ge", "8j", 0.2244, 0.6185, 0]], "relaxed_in": "r²SCAN", "starting_structure": "a calculated one from the Materials Project"}, "values": {"has_imaginary_modes": false, "highest_frequency_cm-1": 278, "optical_frequencies_at_gamma_cm-1": [52, 98, 101, 106, 108, 122, 123, 127, 129, 144, 146, 147, 147, 158, 161, 161, 162, 166, 169, 171, 180, 192, 193, 195, 205, 208, 211, 213, 223, 224, 228, 230, 245, 247, 247, 253, 258, 264, 278], "frequencies_at_zone_boundary_cm-1": {"q = (0, 0, 1) ≡ (0, 1, 0)": [62, 72, 79, 80, 97, 98, 106, 109, 112, 122, 125, 135, 137, 138, 141, 147, 158, 159, 159, 163, 164, 167, 170, 176, 182, 183, 189, 198, 206, 210, 210, 213, 216, 226, 240, 244, 252, 255, 259, 270, 273, 274], "q = (1/2, 1/2, 0)": [65, 68, 71, 78, 92, 101, 104, 112, 115, 115, 127, 131, 132, 135, 140, 148, 151, 153, 158, 164, 168, 170, 178, 182, 182, 193, 198, 200, 208, 209, 210, 223, 224, 235, 238, 238, 240, 250, 254, 265, 270, 276], "q = (0, 1/2, 1/2)": [71, 71, 83, 83, 87, 87, 102, 102, 119, 119, 124, 124, 138, 138, 140, 140, 146, 146, 159, 159, 162, 162, 170, 170, 173, 173, 176, 176, 189, 189, 206, 206, 221, 221, 225, 225, 243, 243, 250, 250, 260, 260], "q = (1/2, 0, 1/2)": [86, 86, 92, 92, 96, 96, 103, 103, 116, 116, 124, 124, 127, 127, 133, 133, 140, 140, 153, 153, 168, 168, 169, 169, 179, 179, 181, 181, 198, 198, 212, 212, 219, 219, 223, 223, 237, 237, 250, 250, 263, 263]}, "dispersion_cm-1": {"(ζ, 0, 0)": {"ζ = 0": [0, 0, 0, 52, 97, 101, 106, 108, 122, 123, 127, 129, 144, 146, 147, 147, 158, 161, 161, 162, 166, 169, 171, 180, 192, 193, 195, 205, 208, 211, 213, 223, 224, 228, 230, 245, 247, 247, 253, 258, 264, 278], "ζ = 1/2*": [64, 66, 80, 80, 92, 100, 101, 110, 112, 123, 124, 124, 132, 135, 138, 144, 152, 159, 164, 169, 169, 169, 175, 184, 188, 189, 196, 198, 198, 209, 218, 220, 222, 233, 239, 241, 245, 249, 255, 264, 269, 276], "ζ = 1": [62, 72, 79, 80, 97, 98, 106, 109, 112, 122, 125, 135, 137, 138, 141, 147, 158, 159, 159, 163, 164, 167, 170, 176, 182, 183, 189, 198, 206, 210, 210, 213, 216, 226, 240, 244, 252, 255, 259, 270, 273, 274]}, "(0, ζ, 0)": {"ζ = 0": [0, 0, 0, 52, 97, 101, 106, 108, 122, 123, 127, 129, 144, 146, 147, 147, 158, 161, 161, 162, 166, 169, 171, 180, 192, 193, 195, 205, 208, 211, 213, 223, 224, 228, 230, 245, 247, 247, 253, 258, 264, 278], "ζ = 1/2*": [36, 44, 59, 69, 90, 97, 107, 111, 115, 122, 126, 134, 139, 146, 148, 151, 152, 159, 162, 162, 168, 169, 172, 175, 187, 188, 194, 197, 209, 210, 212, 218, 219, 222, 240, 245, 245, 251, 259, 266, 267, 276], "ζ = 1": [62, 72, 79, 80, 97, 98, 106, 109, 112, 122, 125, 135, 137, 138, 141, 147, 158, 159, 159, 163, 164, 167, 170, 176, 182, 183, 189, 198, 206, 210, 210, 213, 216, 226, 240, 244, 252, 255, 259, 270, 273, 274]}, "(0, 0, ζ)": {"ζ = 0": [0, 0, 0, 52, 97, 101, 106, 108, 122, 123, 127, 129, 144, 146, 147, 147, 158, 161, 161, 162, 166, 169, 171, 180, 192, 193, 195, 205, 208, 211, 213, 223, 224, 228, 230, 245, 247, 247, 253, 258, 264, 278], "ζ = 1/2*": [70, 76, 80, 82, 85, 92, 97, 105, 118, 123, 123, 124, 134, 139, 139, 142, 147, 153, 155, 157, 159, 165, 168, 170, 173, 173, 175, 178, 180, 190, 206, 215, 215, 217, 222, 235, 243, 244, 249, 249, 255, 263], "ζ = 1": [62, 72, 79, 80, 97, 98, 106, 109, 112, 122, 125, 135, 137, 138, 141, 147, 158, 159, 159, 163, 164, 167, 170, 176, 182, 183, 189, 198, 206, 210, 210, 213, 216, 226, 240, 244, 252, 255, 259, 270, 273, 274]}}, "density_of_states": {"bin_width_cm-1": 20, "percent_of_modes": [0, 1, 2, 4, 6, 10, 11, 11, 13, 10, 9, 8, 10, 4]}, "mean_frequency_cm-1": 167, "mean_frequency_by_element_cm-1": {"Mn": 166, "Ge": 170}, "debye_temperature_of_the_mean_frequency_K": 321, "widest_gap_cm-1": 0, "zero_point_energy_meV_per_atom": 31.1, "vibrational_free_energy_meV_per_atom": {"50 K": 31, "100 K": 27, "200 K": 9, "298 K": -20, "600 K": -152, "1000 K": -387}, "vibrational_entropy_J_per_K_mol_atoms": {"50 K": 2.8, "100 K": 10.4, "200 K": 23.8, "298 K": 32.9, "600 K": 49.8, "1000 K": 62.4}, "isochoric_heat_capacity_J_per_K_mol_atoms": {"50 K": 6.4, "100 K": 15.7, "200 K": 21.9, "298 K": 23.5, "600 K": 24.6, "1000 K": 24.8}, "isochoric_specific_heat_at_298_K_J_per_g_K": 0.392, "mean_on_site_force_constant_N_per_m": {"Mn": 100, "Ge": 138}, "rms_displacement_along_one_axis_at_298_K_Å": null, "rms_displacement_along_one_axis_at_0_K_Å": null, "rms_displacement_by_axis_at_298_K_Å": null}, "ground_state": {"method": "r²SCAN", "program": "dft", "energy_above_hull_meV_per_atom": 0, "magnetic_order": "ferrimagnetic"}, "notes_on_the_results": {"notes": ["No mode is imaginary at the wavevectors that were calculated. Between them the interpolation dips to 14i cm⁻¹ in a few modes, which is probably its own error. Calculated directly at q = (0, 1/5, 1/5), where it gave 12i, the lowest mode is 34 cm⁻¹.", "The zone's boundary is listed only where a wave doubles the cell. The softest mode there has 70% of its kinetic energy on Mn and 30% on Ge, and moves the atoms mostly along c. Mn moves furthest.", "The spectrum has no gap wider than 6 cm⁻¹.", "The displacements are unsettled and may be far off, and the sums at 50 to 200 K are less sure than the rest, since they rest on the longest waves, which the interpolation makes too soft.", "The dispersion's lines are in the reciprocal axes of the conventional cell, and run from Γ up to the wave that doubles the primitive cell. A point with * is interpolated, which is least sure for the lowest branches, and can make a real mode imaginary. Here the interpolation may well make the lowest modes too soft.", "The remaining notes are on the crystal's structure and ground state.", "Learned potentials relaxed some other structures of this formula and put them higher, and DFT didn't calculate them, so one may still be lower."]}, "run_times": {"this_property": ["r²SCAN single point, 69 runs (spin-polarised): from 36 s (14 atoms, 512 k-points) to 13 min (70 atoms, 96 k-points) on 16 vCPUs, summing to 6.6 h.", "phonopy, phonon spectrum and thermal properties from given force constants (14 atoms): 4 s on 4 vCPUs (Intel Xeon).", "phonopy, phonon density of states from given force constants (14 atoms): 2 s on 4 vCPUs (Intel Xeon).", "phonopy, phonon dispersion from given force constants (14 atoms): 1 s on 4 vCPUs (Intel Xeon).", "Together these used 106 vCPU-hours."]}}